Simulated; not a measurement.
{"formula": "Hf2Pt9Sn", "space_group": "P4/mmm", "property": "Mössbauer parameters", "of": {"nucleus": "119Sn"}, "method": {"name": "r²SCAN", "program": "dft", "known_error": "In our tests its isomer shifts missed 27 measured ones by 0.12 mm/s on average, and its splittings were typically a quarter off, and too large for tin(II)."}, "notes": ["The parameters are for atoms at rest. Velocities are for the γ ray of 23.87 keV. The splitting has the sign of eQVzz, for the excited level's tabulated quadrupole moment Q of −132 mb (Stone, IAEA, INDC(NDS)-0833, 2021).", "The isomer shift is against CaSnO₃ or SnO₂, from the density at the nucleus by a straight line that is fitted to the measured shifts of 27 sites. How well it ranks similar crystals hasn't been tested.", "Spin–orbit coupling is left out, which can move the gradients at and beside Hf, Pt and Sn. In our tests it moved some heavy elements' by next to nothing, and Bi's in Bi₂Se₃ by over half."], "values": {"sites": {"Sn": {"isomer_shift_mm_per_s": 1.45, "quadrupole_splitting_mm_per_s": -0.19, "Vzz_1e21_V_per_m2": 2.27, "asymmetry": 0, "Vzz_axis": "along c"}}}, "structure": {"cell": {"a": 4.011, "c": 12.06}, "sites": [["Hf", "2g", 0, 0, 0.3338], ["Pt", "1c", 0.5, 0.5, 0], ["Pt", "2e", 0, 0.5, 0.5], ["Pt", "2h", 0.5, 0.5, 0.3346], ["Pt", "4i", 0, 0.5, 0.1713], ["Sn", "1a", 0, 0, 0]], "relaxed_in": "r²SCAN", "starting_structure": "a calculated one from the Alexandria database"}, "ground_state": {"method": "r²SCAN", "program": "dft", "energy_above_hull_meV_per_atom": 0, "magnetic_order": "none"}, "notes_on_the_results": {"notes": ["By Löwdin's projections, Sn's valence shell holds 1.45 s and 2.63 p electrons, of which the p orbital along the axis of Vzz holds 0.88 electrons, and the two across it 0.88 each on average. These counts move charge from anions to cations, so they compare only between sites with like neighbours, and to about 0.03 electron. In our tests an imbalance of under 0.2 electron followed the gradient poorly. In a few test crystals an s electron was worth about +3.6 mm/s of shift, and a p electron −0.4."]}, "run_times": {"this_property": ["r²SCAN single point with electric field gradients (12 atoms, 968 k-points): 16 s on 16 vCPUs (AMD EPYC).", "r²SCAN single point with electric field gradients (12 atoms, 432 k-points): 27 s on 4 vCPUs (AMD EPYC).", "r²SCAN single point (12 atoms, 432 k-points): 40 s on 4 vCPUs (AMD EPYC).", "Together these used 8.7 vCPU-minutes."]}}